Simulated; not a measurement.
{"series": "Re at charge +6 in amorphous films", "what_changes": "the film", "about": "These values are gathered from the members' own records, and the series may have further members that aren't given here. A pair of members is compared in the methods that have both. The methods disagree on it if two put it in opposite orders, each by more than any stated margin, and it's otherwise too close to tell if one is within that margin. Signs are counted likewise. A percentage is null where the mean size is within the margin. Agreement between methods doesn't show that they're right.", "quantities": [{"quantity": "the barrier to moving 10 Å from the lowest site, in eV", "methods_and_checks": ["Plane-wave PAW DFT, at Γ, as means over one to four periodic amorphous cells. The cells were quenched by a learned potential, or built by bond switching with an assumed chemistry and annealed by one, and then relaxed by DFT. r²SCAN found the structures. The other methods are single points at its lowest sites and its one or two highest tops, and may themselves prefer others. DD-PBE0 is PBE0 with 1/ε∞ of exact exchange. The guest is one added atom, and a charge is the whole cell's. The barriers missed their check, as singly charged ions' barriers in SiO₂ and As₂Se₃ were about a quarter too low, and most other films and charges are unchecked. Cells scatter by about 20%, and barriers over 2.8 eV are usually too high, as lower chains are missed."], "members": [{"member": "amorphous In₂O₃", "note": "r²SCAN's cells give 7.77 and 6.96. Some have doubts on their state or path.", "r²SCAN": 7.36, "r²SCAN+rVV10": 7.33, "PBEsol": 6.71, "HSE06": 7.41, "DD-PBE0": 7.39}, {"member": "amorphous Nb₂O₅", "note": "r²SCAN's cells give 4.16 and 4.31. Some have doubts on their state or path.", "r²SCAN": 4.23, "r²SCAN+rVV10": 4.19, "PBEsol": 3.89, "HSE06": 4.52, "DD-PBE0": 4.44}, {"member": "amorphous Ta₃N₅", "note": "r²SCAN's cells give 5.77 and 6.59. Some have doubts on their state or path.", "r²SCAN": 6.18, "r²SCAN+rVV10": 6.2, "PBEsol": 5.55, "HSE06": 6.36, "DD-PBE0": 6.02}, {"member": "amorphous TiO₂", "note": "r²SCAN's cells give 5.06, 5.13 and 7.61. Some have doubts on their state or path.", "r²SCAN": 5.94, "r²SCAN+rVV10": 5.9, "PBEsol": 5.56, "HSE06": 6.31, "DD-PBE0": 6.11}, {"member": "amorphous WO₃", "note": "r²SCAN's cells give 4.01 and 3.22. Some have doubts on their state or path.", "r²SCAN": 3.62, "r²SCAN+rVV10": 3.54, "PBEsol": 3.42, "HSE06": 3.81, "DD-PBE0": 3.84}], "agreement": {"margin": 0.15, "all methods": {"on_each_member's_sign": {"agree": 5, "disagree": 0}, "on_each_pair's_order": {"agree": 9, "disagree": 0, "too_close_to_tell": 1}}, "r²SCAN+rVV10 against r²SCAN": {"on_each_member's_sign": {"agree": 5, "disagree": 0}, "on_each_pair's_order": {"agree": 10, "disagree": 0}, "mean_difference": -0.034, "mean_absolute_difference_as_percent_of_the_mean_size": 0.8, "mean_absolute_difference_in_changes_between_members_as_percent_of_their_mean_size": 2.2}, "PBEsol against r²SCAN": {"on_each_member's_sign": {"agree": 5, "disagree": 0}, "on_each_pair's_order": {"agree": 9, "disagree": 0, "too_close_to_tell": 1}, "mean_difference": -0.44, "mean_absolute_difference_as_percent_of_the_mean_size": 8.0, "mean_absolute_difference_in_changes_between_members_as_percent_of_their_mean_size": 12.6}, "HSE06 against r²SCAN": {"on_each_member's_sign": {"agree": 5, "disagree": 0}, "on_each_pair's_order": {"agree": 9, "disagree": 0, "too_close_to_tell": 1}, "mean_difference": 0.216, "mean_absolute_difference_as_percent_of_the_mean_size": 4.0, "mean_absolute_difference_in_changes_between_members_as_percent_of_their_mean_size": 8.0}, "DD-PBE0 against r²SCAN": {"on_each_member's_sign": {"agree": 5, "disagree": 0}, "on_each_pair's_order": {"agree": 9, "disagree": 0, "too_close_to_tell": 1}, "mean_difference": 0.094, "mean_absolute_difference_as_percent_of_the_mean_size": 2.9, "mean_absolute_difference_in_changes_between_members_as_percent_of_their_mean_size": 10.0}}}]}